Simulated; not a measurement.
{"capacitor": "A film of polar (Pca2₁) Hf₀.₅Zr₀.₅O₂ (111), 4 cation planes thick, at the polar bulk's lattice, between Rh(111) electrodes", "model": "It's a periodic stack at 0 K, which starts as one domain with abrupt, coherent interfaces, though the search may move their outermost anions. One slab of the electrode joins the film's top to the next image's bottom, which shorts the capacitor. The cell's area is 45.3 Å², each plane has 4 of the film's cations, and the electrodes are strained onto it. The alloy is one ordered arrangement, with the same composition in every layer, so its gap can differ from a random alloy's. Unless a change is named, the film starts stoichiometric, with each face ending in a whole plane of O, one for each outermost cation. Its polar axis is at about 55° to its normal. Polarisation is counted from the cubic fluorite's, with every O kept between its two planes of cations.", "method": "Plane-wave PAW DFT in VASP 6.6.1 at 520 eV, with 4 irreducible k-points, Gaussian smearing of 0.15 eV and no spin. For each face the learned potential PET-MAD proposed structures, from a basin-hopping search of the registry and the outermost atoms' places, at one orientation of the electrode. Where it found several low ones, they were ranked by three DFT steps each, in a film of 4 cation planes whose middle was held as in the bulk. The whole stack's atoms and its third cell vector were then relaxed in r²SCAN+rVV10, with PET-MAD proposing the steps. Every other method is a single point on that structure. A barrier is the distance from the Fermi level to the film's band edge, extrapolated to its outermost cations along the straight line of the electrostatic potential at its middle's atoms, whose slope is the field. In a polar (001) fluorite that line is fitted with a tail from each face, which falls to 31% a plane, so its field is the one that the middle would have without the faces' distortions. r²SCAN+rVV10's edges are those of a crystal that repeats the film's middle, on a Γ-centred mesh and without spin–orbit coupling. Each other method's edges are those, moved by its difference from r²SCAN+rVV10 in the bulk. r²SCAN+rVV10, PBEsol, LDA and RPBE, whose gaps are too small, are each self-consistent in the whole stack. The values with HSE06's edges keep r²SCAN+rVV10's potential and Fermi level in the stack. The polarisation is the Berry phase of the crystal that repeats the middle, and the displacement field adds the electrons' response to the film's field, by PBEsol's optical permittivity. A layer's offset is null where it lacks a fifth or more of the bulk's anions. A contact is a pair within 1.2 times the sum of its covalent radii, and isn't a bond where anions lie between two metals.", "known_errors": "These ideal interfaces miss our marks against measured ones, which are rough, oxidised and full of defects. Our 52 barriers with HSE06's edges are a mean of 0.6 eV (28%) off, counting three that we couldn't calculate as wholly wrong, and their changes between electrodes 0.47 eV (94%), with 71% of signs right. In GaN the Fermi level always came out too near the valence band, by up to 1.2 eV. In our own tests, HSE06 in the whole stack differed from its edges alone by a mean of 0.15 eV, and by up to 0.7 (25%). An electrode twice as thick moved two stacks' barriers by up to 0.07 eV (3%), and Quantum ESPRESSO matched VASP's PBEsol barriers to a mean of 0.01 eV (under 1%). The barriers' changes on switching also miss our mark. Eight are a mean of 0.7 eV (130%) from measured ones, which is worse than guessing no change. SrRuO₃'s screening length on BaTiO₃ is 2.1 and 3.4 times two measured ones. An electrode twice as thick moved two stacks' changes by 0.05 eV (14 and 10%). Faces of nearly the same energy can have very different barriers, and the search can miss a lower one. Between HfO₂, Hf₀.₅Zr₀.₅O₂ and ZrO₂ on one electrode, beyond the usual shift between those films, 30% of the barriers differed by over 0.25 eV (14% of their mean), and the worst by 2.5 eV, which can reverse the change on switching. So such a difference may come from the face that was found, and not from the film or electrode.", "numerical_checks": "The relaxation took 5 DFT points, and left a largest force of 0.016 eV/Å. A single point with spin ended with no moment over 0.05 µB.", "doubts": ["Some of these results are doubtful; see the notes after them."], "the_film's_bulk": {"lattice": "stress-free", "atoms_in_its_cell": 12, "that_cell's_r²SCAN+rVV10_edges_A": [5.245, 5.035, 5.057], "angles_deg": [90.0, 90.0, 90.0], "gaps_eV": {"r²SCAN+rVV10": 4.59, "PBEsol": 4.03, "LDA": 3.97, "RPBE": 4.14, "TASK": 5.33, "HSE06": 5.75}, "the_polar_phase's_r²SCAN+rVV10_polarisation_across_the_film_uC_per_cm2": 31.9, "its_PBEsol_optical_permittivity": 5.31}, "the_electrodes": {"crystal": "fcc Rh", "face": "Rh(111)", "r²SCAN+rVV10_bulk_a_b_c_A": [3.795, 3.795, 3.795], "principal_strains_to_fit_the_film_percent": [3.2, 0.5], "atomic_planes": 5, "atoms_in_its_first_plane": {"Rh": 7}}, "polarised_upwards": {"outcome": "It stays polar, with 107% of the bulk's polarisation across its middle.", "between_the_outermost_cation_planes_A": 8.84, "r²SCAN+rVV10_in_the_middle": {"upward_polarisation_of_its_structure_at_no_field_uC_per_cm2": 34.0, "strain_across_the_film_percent": 0.2}, "r²SCAN+rVV10_cation_planes_from_the_bottom": {"height_A": [0.0, 2.96, 5.91, 8.84], "cations'_offset_above_their_layer's_anions_A": [0.15, 0.19, 0.17, 0.23], "that_offset_in_the_bulk_A": [0.17, 0.17, 0.17, 0.17], "states_at_the_Fermi_level_per_eV_and_cation": [0.05, 0.0032, 0.0044, 0.079], "nearest_phase_of_each_layer": ["polar upwards", "polar upwards", "polar upwards", "polar upwards, but distorted"], "cations'_mean_Bader_charge_e": [2.59, 2.67, 2.67, 2.54]}, "r²SCAN+rVV10_interfaces": {"bottom": {"outermost_cations_to_the_electrode's_first_plane_A": 2.87, "that_plane's_buckling_A": 0.13, "outermost_non-metals'_heights_beyond_those_cations_A": {"O": [0.73, 0.74, 0.83, 0.99]}, "contacts_from_the_film_to_the_electrode": [{"pair": "O–Rh", "per_nm2": 11.0, "shortest_and_mean_A": [1.97, 2.18]}, {"pair": "Zr–Rh", "per_nm2": 17.7, "shortest_and_mean_A": [2.94, 3.45]}, {"pair": "Hf–Rh", "per_nm2": 15.5, "shortest_and_mean_A": [2.94, 3.39]}], "Bader_charge_of_the_electrode's_nearer_half_e_per_nm2": 0.95, "outermost_non-metals'_mean_Bader_charges_e": {"O": -1.22}, "search": "PET-MAD relaxed 192 structures, and DFT tried 3. In J/m² over the chosen one they had 0.00, 0.00, 0.14 in r²SCAN+rVV10, roughly, and 0.00, 0.00, 0.11 on PET-MAD."}, "top": {"outermost_cations_to_the_electrode's_first_plane_A": 2.74, "that_plane's_buckling_A": 0.18, "outermost_non-metals'_heights_beyond_those_cations_A": {"O": [-0.25, 0.62, 0.73, 0.78]}, "contacts_from_the_film_to_the_electrode": [{"pair": "O–Rh", "per_nm2": 6.6, "shortest_and_mean_A": [2.02, 2.06]}, {"pair": "Zr–Rh", "per_nm2": 17.7, "shortest_and_mean_A": [2.86, 3.35]}, {"pair": "Hf–Rh", "per_nm2": 13.3, "shortest_and_mean_A": [2.91, 3.24]}], "Bader_charge_of_the_electrode's_nearer_half_e_per_nm2": -1.16, "outermost_non-metals'_mean_Bader_charges_e": {"O": -1.25}, "search": "PET-MAD relaxed 192 structures, and DFT tried 4. In J/m² over the chosen one they had 0.00, 0.06, 0.10, 0.11 in r²SCAN+rVV10, roughly, and 0.00, 0.01, 0.12, 0.16 on PET-MAD."}}, "r²SCAN+rVV10_structure": {"formula": "O32Hf8Zr8Rh35", "cell_A": [[-3.486, 6.227, 0.0], [-7.27, 0.0, 0.0], [-2.343, -0.726, 23.097]], "atoms_x_y_z_A": "Rh -5.25 1.49 -5.08; Rh -6.71 5.93 -5.03; Rh -7.31 3.25 -5.03; Rh -4.66 4.17 -5.02; Rh -2.61 2.39 -4.99; Rh -9.33 5.06 -4.98; Rh -0.60 0.58 -4.97; Rh -7.77 4.74 -2.94; Rh -5.70 2.99 -2.94; Rh -3.70 1.22 -2.92; Rh -8.36 2.04 -2.85; Rh -6.24 0.38 -2.83; Rh -3.15 3.88 -2.82; Rh -5.19 5.62 -2.81; O -7.78 4.45 -0.99; O -1.07 1.61 -0.83; O -5.61 1.08 -0.74; O -3.27 4.19 -0.73; O -5.45 5.33 -0.38; Hf -3.52 6.19 -0.12; Zr -5.18 3.18 -0.06; Zr -7.32 6.21 -0.02; Hf -8.93 3.23 0.19; O -3.49 2.01 0.53; O -9.00 5.37 0.96; O -6.92 2.95 1.01; O -0.61 0.39 1.75; O -4.57 3.76 1.96; O -6.79 6.22 2.10; O -1.84 3.20 2.30; O -5.45 1.18 2.77; Hf -3.54 2.04 2.78; Zr -7.26 2.09 2.92; Zr -8.65 5.28 3.02; Hf -5.14 5.35 3.11; O -6.91 4.11 3.54; O -1.75 1.21 3.85; O -3.20 5.12 3.92; O -4.11 2.54 4.67; O -8.02 5.90 4.94; O -6.80 2.09 5.09; O -5.32 5.33 5.26; O -8.94 3.29 5.68; Hf -7.00 4.14 5.73; Zr -3.50 4.19 5.86; Zr -1.38 1.16 5.95; Hf -5.12 1.24 6.09; O -10.36 6.21 6.52; O -5.26 3.34 6.81; O -3.17 1.10 6.90; O -7.68 4.80 7.49; O -7.93 1.80 7.89; O -3.08 4.18 8.01; O -5.30 1.27 8.26; O -5.11 5.52 8.59; Hf -7.00 0.04 8.69; Zr -3.51 0.04 8.86; Zr -4.82 3.28 8.91; Hf -8.65 3.37 8.91; O -3.02 2.11 9.46; O -6.72 3.69 9.57; O -8.81 5.39 9.62; Rh -2.40 2.45 11.47; Rh -7.62 0.70 11.53; Rh -6.98 3.38 11.57; Rh -4.40 4.30 11.59; Rh -9.06 5.19 11.61; Rh -4.98 1.61 11.63; Rh -6.41 6.07 11.66; Rh -8.10 2.22 13.67; Rh -2.84 3.98 13.70; Rh -6.08 0.43 13.73; Rh -7.51 4.87 13.73; Rh -5.46 3.11 13.75; Rh -3.43 1.33 13.77; Rh -4.87 5.79 13.78; Rh -8.57 3.71 15.88; Rh -4.50 0.16 15.90; Rh -6.54 1.95 15.90; Rh -3.33 5.49 15.91; Rh -5.96 4.59 15.92; Rh -1.90 1.04 15.92; Rh -3.93 2.82 15.93"}}, "notes_on_the_results": {"doubts": ["The film is too thin to have a bulk-like middle, so no barrier or field is given, and its polarisation is rough."]}, "run_times": ["r²SCAN+rVV10 relaxation of the film's bulk crystal in VASP (12 atoms): 830 s on 32 vCPUs (AMD EPYC).", "r²SCAN+rVV10, PBEsol, LDA, RPBE, TASK band edges of the film's bulk crystal in VASP (12 atoms): 117 s on 32 vCPUs (AMD EPYC).", "HSE06 band edges of the film's bulk crystal in VASP (12 atoms): 3,415 s on 32 vCPUs (AMD EPYC).", "r²SCAN+rVV10 Berry phases and PBEsol optical permittivity of the film's bulk crystal in VASP (12 atoms): 938 s on 32 vCPUs (AMD EPYC).", "r²SCAN+rVV10 relaxation of an electrode's bulk crystal in VASP (4 atoms): 387 s on 16 vCPUs (AMD EPYC).", "search for an interface's structure with the learned potential PET-MAD, 2 runs (71 atoms): 302 to 363 s each on 32 vCPUs (AMD EPYC).", "first relaxation of a capacitor with the learned potential PET-MAD, 6 runs (83 atoms): 12 to 28 s each on 8 vCPUs (AMD EPYC, Intel Xeon).", "r²SCAN+rVV10 relaxation of a capacitor in VASP, with steps from PET-MAD, 7 runs (83 atoms): 942 to 1,414 s each on 32 vCPUs (AMD EPYC, Intel Xeon).", "r²SCAN+rVV10 single point of a capacitor in VASP, with Bader charges by critic2 (83 atoms): 670 s on 32 vCPUs (AMD EPYC).", "PBEsol, LDA, RPBE single points of a capacitor in VASP (83 atoms): 1,505 s on 32 vCPUs (AMD EPYC).", "PBEsol single point of a capacitor in VASP (83 atoms): 756 s on 32 vCPUs (AMD EPYC).", "r²SCAN+rVV10 single point of a capacitor with spin in VASP (83 atoms): 1,263 s on 32 vCPUs (AMD EPYC).", "TASK single point of a capacitor in VASP (83 atoms): 582 s on 32 vCPUs (Intel Xeon).", "r²SCAN+rVV10 band edges and Berry phase of a crystal that repeats the film's middle in VASP (12 atoms): 79 s on 32 vCPUs (Intel Xeon)."]}